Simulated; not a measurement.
{"formula": "Cr4Mn", "space_group": "I4/m", "property": "magnetocrystalline anisotropy and orbital moments", "method": {"name": "r²SCAN with spin–orbit coupling, in the projected form, by second variation, summed by tetrahedra, without the spins' canting", "program": "dft", "known_error": "On 20 ferromagnetic metals in our tests, given their measured structures and orders, it had the measured easy direction for 16 and the anisotropy constant within a factor of two for 10, but another order can reverse its sign. r²SCAN has no unique form for spins that can tilt. On 60 random magnets with small cells, in the DFT code but with smearing, older PAW data and coarser k-meshes, the spin–orbit part in its multicollinear form, which we trust less, differed from the projected form's by a median of 21%, and had the other sign for 6."}, "notes": ["In the calculated order, spins are opposed in all of the Cr–Cr pairs at 2.59 Å and in all of the Cr–Mn pairs at 2.60 Å. The real crystal's pattern can be another.", "The anisotropy is for 0 K, and includes the dipolar energy. We haven't tested the orbital moments against measurements.", "The remaining notes are on the crystal's structure and ground state.", "r²SCAN puts the magnetic metals Cr, Fe and Co too low in energy beside many of their compounds, so one that has been made can seem unstable, most of all where that element is among its competing phases.", "r²SCAN can give a metal moments that are too large, or that the real one lacks, and can choose the wrong order.", "r²SCAN's large moments on Cr made several metals' volumes over 5% too large in our tests."], "structure": {"cell": {"a": 6.713, "c": 2.981}, "sites": [["Cr", "8h", 0.1987, 0.4001, 0], ["Mn", "2a", 0, 0, 0]], "relaxed_in": "r²SCAN", "starting_structure": "a calculated one from the Alexandria database"}, "values": {"anisotropy_constant_MJ_per_m3": -0.0005, "anisotropy_energy_meV_per_magnetic_atom": 0.0, "easy_plane_at_right_angles_to": "c", "direction_is_clear_of_the_k_point_error": false, "orbital_moments_μB": {"spins along c": {"Cr": -0.012, "Mn": 0.007}, "spins along a": {"Cr": -0.012, "Mn": 0.007}}}, "ground_state": {"method": "r²SCAN", "program": "dft", "energy_above_hull_meV_per_atom": 35, "magnetic_order": "antiferromagnetic"}, "notes_on_the_results": {"notes": ["Spin–orbit coupling is added to the collinear state by second variation. In r²SCAN the spin moments within atomic spheres are Cr ±2.71, Mn ±3.50 μB. The magnetic atoms are taken to be those of Cr and Mn.", "The spins come out lying in the plane at right angles to c. Along c they cost 0.0000 meV per magnetic atom more, so K = −0.0005 MJ/m³, to within about 0.0077 from the k-points and how they are summed. K is too near its error, so which direction is easier isn't settled.", "In meV per magnetic atom, the energy along a less that along c is made of −0.0038 from spin–orbit coupling in second variation with smearing, +0.0013 from removing the smearing and +0.0025 from the dipolar fields between the atoms (without a sample's shape). Half the change in each element's spin–orbit energy is Cr +0.0031, Mn −0.0070. That splits what two elements cause together equally between them, and would add up to the first part if second order were exact.", "Orbital moments are means over a site's atoms, projected on orthogonalised (Löwdin) atomic orbitals, in second variation, and positive where parallel to the atom's spin.", "The dipolar part is summed over the spin density of the run without spin–orbit coupling. It leaves out each atom's field on itself, taking an atom to be all the points that lie nearest to it. With touching spheres as the atoms, it would be +0.0024 meV per magnetic atom, in place of +0.0025.", "In its projected form, r²SCAN sees the spin density only along the direction that is being tested, so a tilt of the spins away from that direction has no exchange field. Symmetry lets the spins cant when they lie along some of these directions. The projected form leaves out the energy of that canting, which can exceed the whole anisotropy, and reverse its sign.", "The finest k-mesh has 2,592 points. The directions' energies are summed on it by tetrahedra, which have no smearing but converge more slowly with the k-mesh. The density, the spin and orbital moments and the elements' shares have a Gaussian smearing of 0.1 eV. The PAW data and the cutoff, of 528 eV, are the defaults of the DFT code."]}, "run_times": {"this_property": ["r²SCAN single point (10 atoms, 324 k-points, spin-polarised): 10 s on 4 vCPUs (Intel Xeon).", "NumPy and SciPy, dipolar sum over the spin density: 3 s on 4 vCPUs (Intel Xeon).", "r²SCAN single point with force-theorem magnetic anisotropy, continued from the converged state (10 atoms, 324 k-points, 2,592-point k-mesh for the non-self-consistent bands, spin-polarised): 3.6 min on 4 vCPUs (Intel Xeon).", "Together these used 15 vCPU-minutes."]}}